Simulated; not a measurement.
{"formula": "Ca2SiB2O7", "space_group": "P-42_1m", "property": "large polarons", "method": {"name": "r²SCAN, by Fröhlich's model and Feynman's solution of it, from the band masses, the Born charges and the vibrations at Γ", "program": "dft", "known_error": "In our tests on six simple semiconductors and halides, the electrons' coupling lay within 20% of the value that follows from measurements in five (listed by Devreese, arXiv:cond-mat/0004497) and was half of it in CuCl (whose measured phonon we took from memory), and holes, edges of d or f bands and compounds of Pb, Bi or Po weren't tested."}, "notes": ["Masses are in electron masses, at the polar phonons' energy from each band edge, and α is the Fröhlich coupling. The model leaves out short-range forces, which can trap a carrier whatever its α.", "The remaining notes are on the crystal's structure and ground state.", "The gap in r²SCAN is typically 20 to 30% too narrow, by our tests."], "structure": {"cell": {"a": 7.103, "c": 4.806}, "sites": [["Ca", "4e", 0.1604, 0.6604, 0.4895], ["Si", "2a", 0, 0, 0], ["B", "4e", 0.3671, 0.8671, 0.038], ["O", "2c", 0, 0.5, 0.8414], ["O", "4e", 0.3559, 0.8559, 0.7513], ["O", "8f", 0.0788, 0.1764, 0.8132]], "relaxed_in": "r²SCAN", "starting_structure": "a measured one from the Crystallography Open Database"}, "values": {"electron_frohlich_coupling": 2.2, "electron_polaron_binding_meV": 198, "electron_polaron_mass_m_e": 0.93, "hole_frohlich_coupling": null, "hole_polaron_binding_meV": null, "hole_polaron_mass_m_e": null, "mean_longitudinal_polar_phonon_meV": 88}, "ground_state": {"method": "r²SCAN", "program": "dft", "energy_above_hull_meV_per_atom": 0, "magnetic_order": "none"}, "notes_on_the_results": {"notes": ["ε∞ is 2.99 and ε₀ is 8.79, and 1/ε∞ − 1/ε₀, as a mean over directions, is 0.220. The longitudinal polar modes that screen most lie between 40 and 159 meV. One mean stands for them only roughly.", "Electrons, at Γ: the conductivity mass is 0.60, and α uses ⟨√m⟩² = 0.61. Summed over the polar modes, α is 2.20, and with a mean phonon of 88 meV the length √(ħ/2mω) is 8.5 Å. The polaron is bound by 198 meV, and its mass is 0.93.", "Holes, at M: the conductivity mass is 5.4, and α uses ⟨√m⟩² = 6.3, over 2 bands. Summed over the polar modes, α is 7.04, and with a mean phonon of 87 meV the length √(ħ/2mω) is 2.6 Å. The polaron is bound by 714 meV, and its mass is 130. The bands' mixing, which is left out, would make the polaron heavier. By direction and band, the masses run from about 2.2 to 14 or more, so one mass stands for them only roughly. The polaron's binding and mass are unsure, since so strongly coupled a carrier may well trap itself and hop, which a large polaron's model doesn't describe. None of these numbers for the holes counts as a value, since in r²SCAN another valley, or a flat stretch of the band, lies within 0.05 eV of their edge, and the model leaves that out."]}, "run_times": {"this_property": ["r²SCAN DFPT Γ-point phonons, permittivity and Born charges with their ground state (24 atoms, 48 k-points): 2.5 min on 16 vCPUs (AMD EPYC).", "r²SCAN single point with band energies, 2 runs (24 atoms, 48 k-points, bands at 49 k-points): 12 to 21 s each on 16 vCPUs (AMD EPYC).", "r²SCAN single point with band energies, 2 runs (24 atoms, 48 k-points, bands at 3 k-points): 10 to 29 s each on 4 vCPUs.", "Together these used 52 vCPU-minutes."]}}